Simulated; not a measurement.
{"formula": "Cs5Ga3Se7", "space_group": "C2/m", "property": "spin–orbit splittings at the band edges", "method": {"name": "r²SCAN with spin–orbit coupling", "program": "dft", "known_error": "In our tests on 11 semiconductors with no atom heavier than tellurium, r²SCAN's split-off energies were typically 5% under the measured ones (in Carrier and Wei, arXiv:cond-mat/0403409), while its gaps are usually too narrow, and its spin splittings have had only one test against measurement (Sakano et al., arXiv:1205.3005)."}, "notes": ["The bands, and so the gap, were made self-consistent with spin–orbit coupling, with no atom moved.", "The crystal has an inversion, which with time reversal keeps every level twofold, so no band's spins are split.", "Coordinates of k are in the reciprocal axes of the conventional cell.", "The remaining notes are on the crystal's structure and ground state.", "The gap in r²SCAN+rVV10 is typically 20 to 30% too narrow, by our tests."], "values": {"r²SCAN_gap_without_the_coupling_eV": 2.64, "r²SCAN_gap_with_the_coupling_eV": 2.61, "valence_top_at": "Γ", "conduction_bottom_at": "near k = (0.04, 0, 0.35)", "valence_spin_splitting_meV": 0, "valence_spin_splitting_coefficient_α_eV_Å": 0, "conduction_spin_splitting_meV": 0, "conduction_spin_splitting_coefficient_α_eV_Å": 0}, "structure": {"cell": {"a": 18.158, "b": 12.712, "c": 9.69, "beta": 108.6}, "sites": [["Cs", "4g", 0, 0.1478, 0], ["Cs", "4h", 0, 0.2866, 0.5], ["Cs", "4i", 0.4233, 0, 0.8066], ["Cs", "8j", 0.2321, 0.2052, 0.7814], ["Ga", "4i", 0.0717, 0, 0.4418], ["Ga", "4i", 0.2132, 0, 0.3158], ["Ga", "4i", 0.3479, 0, 0.1642], ["Se", "4i", 0.0663, 0, 0.6884], ["Se", "4i", 0.2031, 0, 0.0635], ["Se", "4i", 0.3517, 0, 0.4243], ["Se", "8j", 0.0968, 0.3454, 0.8944], ["Se", "8j", 0.1438, 0.1448, 0.3849]], "relaxed_in": "r²SCAN+rVV10", "starting_structure": "a measured one from the Crystallography Open Database"}, "ground_state": {"method": "r²SCAN+rVV10", "program": "dft", "energy_above_hull_meV_per_atom": 7, "magnetic_order": "none"}, "notes_on_the_results": {"notes": ["Without the coupling, neither edge is a threefold level that lies clear of the other bands, so no split-off energy is given."]}, "run_times": {"this_property": ["r²SCAN single point (30 atoms, 12 k-points): 35 s on 4 vCPUs (AMD EPYC).", "r²SCAN single point (30 atoms, 36 k-points): 18 s on 16 vCPUs (AMD EPYC).", "r²SCAN single point with band energies, 3 runs (30 atoms, 12 k-points): from 24 s (bands at 24 k-points) to 73 s (bands at 68 k-points) on 16 vCPUs (AMD EPYC), summing to 2.1 min.", "r²SCAN+SOC single point with band energies (30 atoms, 12 k-points, with a search for the band edges over many further k-points): 42 s on 16 vCPUs (AMD EPYC).", "Together these used 52 vCPU-minutes."]}}